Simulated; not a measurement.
{"material": "amorphous Sc₂Sn₂O₇ on Si", "family": "amorphous insulators on silicon, germanium and other cubic channels", "design": {"channel": "Si", "host": "Sc", "guest": "Sn", "share": 0.5, "nitrogen": 0}, "what": "one periodic stack of amorphous Sc₂Sn₂O₇ and Si(001), with two interfaces", "formula": "Sc22Sn22O93Si88", "method": "A stack is periodic, with two abrupt interfaces on Si(001), and has no native oxide, interlayer, hydrogen or fixed charge. The insulator has just enough extra anions to take the electrons of the faces' cut bonds. The insulator was melted and quenched between the faces by the learned potential PET-MAD, with every mass set to 25 u, under restraints that keep the channel whole, its back bonds free of anions, the anions apart and the film unpolarised. Then r²SCAN relaxed it for up to about eight steps at one k-point, with the channel's inner planes held, and lined up the two sides by the potentials at their atoms. The insulator's edges are medians over 6 cells of the glass alone, which PET-MAD quenched and r²SCAN relaxed. They are from PBE0 with 1/ε∞ of exact exchange, in one snapshot of PET-MAD's zero-point and 300 K vibrations. The channel's edges are HSE06's at r²SCAN's lattice, with the valence edge raised as spin–orbit coupling raises r²SCAN's. The code is our DFT code, but for the channel's lattice and spin–orbit shift and the glass's ε∞, which are VASP's.", "check_against_measurements": {"summary": "This method failed its check, against internal photoemission from one group on 12 channels and photoemission from seven groups on silicon. Between channels, a change in the insulator's conduction edge over the channel's valence edge was 0.68 eV off (root mean square), where 0.5 was allowed and predicting no change gives 0.70. A change of insulator was 0.69 eV off for electrons, against 0.64, and 0.87 for holes, against 0.92. Without silica, both were about twice as far off as predicting no change. Against internal photoemission, the conduction edges of insulators other than silica lay 0.5 eV too low on silicon, on average, and 0.5 eV too high on germanium. Barriers for holes were 0.7 eV too high on average, and Al₂O₃'s and HfO₂'s on silicon 0.9 to 2.3 eV too high. Nine of the alloy channels weren't compared, SiGe among them. The channel's gap, which the barrier for electrons subtracts, is unchecked, as are the density, the permittivity and the bonds.", "properties": {}}, "caveats": ["The potential feels no long-range field, and it sets where the ions near the interface end up, and so the interface's dipole. Melting eight pairs again in r²SCAN moved their mean barriers by up to 0.7 eV, and the standard errors leave that out.", "A stack has a gap if r²SCAN gives it over 0.3 eV at its one k-point. The others are averaged in, and the mean is unsound if they are the majority.", "By our own rule, a cell is partly crystallised if its cations' strongest Bragg peak is over half a perfect crystal's. Glassy ones have 0.15 to 0.4 of it, and some lie between.", "The hybrid's gaps of these glasses can miss those of real films by about 2 eV either way. Silica's is 9.9 eV against a measured 8.9 (Afanas'ev and Stesmans, 2000)."], "against_photoemission": "This very pair wasn't compared. In the check's LaScO₃ on Si, the insulator's conduction edge over the channel's valence edge is 0.18 eV below one group's measured value, and the barrier for holes is within 0.1 eV of what follows from that group's gap of the insulator. In the check's Sc₂O₃ on Si, the insulator's conduction edge over the channel's valence edge is 0.33 eV below one group's measured value, and the barrier for holes is 0.51 eV above what follows from that group's gap of the insulator. This design may miss by another amount.", "this_stack": {"electron_barrier_ev": 0.029, "hole_barrier_ev": 3.073, "r2scan_gap_at_one_k_point_ev": 0.432}, "mean_of_all_stacks": {"electron_barrier_ev": null, "hole_barrier_ev": null, "percent_with_a_gap": 40.0}, "partly_crystallised": false, "strongest_bragg_peak_of_the_cations": 0.248, "mean_atom_of_the_channel_faces": {"bonds_to_insulator_anions": 2.188, "bonds_to_insulator_cations": 0.062, "bonds_along_the_face": 0.0, "share_with_under_four_bonds": 0.0}, "largest_force_left_ev_angstrom": 0.045, "quench_ps": 15.0, "structure_from_learned_potential": {"lattice_angstrom": [[10.88, 0.0, 0.0], [0.0, 10.88, 0.0], [0.0, 0.0, 32.694]], "sites_fractional": [["Si", 0.0057, 0.0364, 0.4147], ["Si", 0.2289, 0.2309, 0.4158], ["Si", 0.972, 0.4771, 0.4137], ["Si", 0.2515, 0.7801, 0.4198], ["Si", 0.4771, 0.9764, 0.4189], ["Si", 0.7619, 0.2726, 0.4117], ["Si", 0.521, 0.53, 0.4204], ["Si", 0.7481, 0.7223, 0.4176], ["Si", 0.1237, 0.3746, 0.3737], ["Si", 0.3756, 0.1225, 0.3751], ["Si", 0.115, 0.8825, 0.3747], ["Si", 0.3688, 0.6319, 0.3785], ["Si", 0.6174, 0.385, 0.3738], ["Si", 0.8701, 0.1337, 0.3696], ["Si", 0.6298, 0.8716, 0.3781], ["Si", 0.8715, 0.6177, 0.3697], ["Si", 0.0023, 0.2529, 0.3308], ["Si", 0.2482, 0.0001, 0.333], ["Si", 0.9992, 0.7501, 0.333], ["Si", 0.2518, 0.5028, 0.3346], ["Si", 0.4985, 0.2502, 0.3338], ["Si", 0.7467, 0.9971, 0.3334], ["Si", 0.5, 0.7504, 0.3349], ["Si", 0.745, 0.4972, 0.3303], ["Si", 0.125, 0.125, 0.2912], ["Si", 0.375, 0.375, 0.2912], ["Si", 0.125, 0.625, 0.2912], ["Si", 0.375, 0.875, 0.2912], ["Si", 0.625, 0.125, 0.2912], ["Si", 0.875, 0.375, 0.2912], ["Si", 0.625, 0.625, 0.2912], ["Si", 0.875, 0.875, 0.2912], ["Si", 0.0, 0.0, 0.2496], ["Si", 0.25, 0.25, 0.2496], ["Si", 0.0, 0.5, 0.2496], ["Si", 0.25, 0.75, 0.2496], ["Si", 0.5, 0.0, 0.2496], ["Si", 0.75, 0.25, 0.2496], ["Si", 0.5, 0.5, 0.2496], ["Si", 0.75, 0.75, 0.2496], ["Si", 0.125, 0.375, 0.208], ["Si", 0.375, 0.125, 0.208], ["Si", 0.125, 0.875, 0.208], ["Si", 0.375, 0.625, 0.208], ["Si", 0.625, 0.375, 0.208], ["Si", 0.875, 0.125, 0.208], ["Si", 0.625, 0.875, 0.208], ["Si", 0.875, 0.625, 0.208], ["Si", 0.0, 0.25, 0.1664], ["Si", 0.25, 0.0, 0.1664], ["Si", 0.0, 0.75, 0.1664], ["Si", 0.25, 0.5, 0.1664], ["Si", 0.5, 0.25, 0.1664], ["Si", 0.75, 0.0, 0.1664], ["Si", 0.5, 0.75, 0.1664], ["Si", 0.75, 0.5, 0.1664], ["Si", 0.125, 0.125, 0.1248], ["Si", 0.375, 0.375, 0.1248], ["Si", 0.125, 0.625, 0.1248], ["Si", 0.375, 0.875, 0.1248], ["Si", 0.625, 0.125, 0.1248], ["Si", 0.875, 0.375, 0.1248], ["Si", 0.625, 0.625, 0.1248], ["Si", 0.875, 0.875, 0.1248], ["Si", 0.0025, 0.9942, 0.081], ["Si", 0.2527, 0.2469, 0.0838], ["Si", 0.9992, 0.5002, 0.0846], ["Si", 0.2541, 0.7456, 0.0813], ["Si", 0.5072, 0.9983, 0.079], ["Si", 0.7545, 0.2477, 0.0829], ["Si", 0.5001, 0.4973, 0.0807], ["Si", 0.7543, 0.746, 0.0819], ["Si", 0.1305, 0.3794, 0.0456], ["Si", 0.3619, 0.1165, 0.0391], ["Si", 0.1223, 0.8607, 0.0391], ["Si", 0.378, 0.6209, 0.0361], ["Si", 0.6309, 0.371, 0.0404], ["Si", 0.8851, 0.1288, 0.0399], ["Si", 0.6334, 0.8598, 0.0352], ["Si", 0.8775, 0.6171, 0.0404], ["Si", 0.9962, 0.2769, 0.003], ["Si", 0.2542, 0.9741, 0.9982], ["Si", 0.0195, 0.7141, 0.9971], ["Si", 0.2285, 0.5097, 0.9994], ["Si", 0.5483, 0.2452, 0.9895], ["Si", 0.7526, 0.0579, 0.9889], ["Si", 0.5277, 0.7168, 0.994], ["Si", 0.7607, 0.487, 0.9978], ["O", 0.6077, 0.1064, 0.9915], ["O", 0.0512, 0.4395, 0.7022], ["O", 0.2481, 0.1212, 0.5977], ["Sc", 0.7173, 0.6379, 0.8236], ["Sn", 0.6308, 0.1258, 0.4987], ["O", 0.2649, 0.4289, 0.9579], ["O", 0.9107, 0.813, 0.6983], ["O", 0.8538, 0.4137, 0.7974], ["O", 0.1464, 0.8748, 0.8406], ["O", 0.0514, 0.269, 0.9559], ["O", 0.7878, 0.1866, 0.5245], ["Sc", 0.3832, 0.3594, 0.4998], ["O", 0.9281, 0.0165, 0.4548], ["O", 0.0051, 0.7405, 0.6129], ["Sn", 0.8334, 0.7791, 0.6421], ["Sn", 0.1657, 0.2965, 0.7203], ["Sn", 0.1946, 0.2907, 0.8284], ["O", 0.368, 0.8749, 0.4251], ["Sn", 0.1192, 0.1472, 0.6413], ["O", 0.9731, 0.6091, 0.5323], ["O", 0.5915, 0.2843, 0.7849], ["O", 0.2278, 0.0052, 0.6761], ["O", 0.5452, 0.0141, 0.8029], ["O", 0.3157, 0.5591, 0.6512], ["Sn", 0.9611, 0.5528, 0.5876], ["Sn", 0.6556, 0.6168, 0.9214], ["Sc", 0.4116, 0.1952, 0.5768], ["O", 0.2892, 0.1333, 0.824], ["O", 0.8577, 0.6633, 0.7767], ["O", 0.9767, 0.2562, 0.6278], ["Sn", 0.1914, 0.4901, 0.9031], ["Sn", 0.6518, 0.96, 0.5885], ["O", 0.1181, 0.6157, 0.7576], ["O", 0.106, 0.3566, 0.7763], ["Sn", 0.5151, 0.7248, 0.6733], ["Sn", 0.9706, 0.7213, 0.8956], ["O", 0.5375, 0.144, 0.7214], ["Sn", 0.6978, 0.4032, 0.7484], ["O", 0.694, 0.9674, 0.526], ["O", 0.3225, 0.3581, 0.557], ["O", 0.797, 0.1089, 0.9445], ["Sc", 0.8816, 0.0151, 0.514], ["O", 0.3019, 0.4572, 0.7338], ["O", 0.3035, 0.1915, 0.7374], ["Sn", 0.1617, 0.0041, 0.8006], ["O", 0.5361, 0.7531, 0.9427], ["O", 0.4767, 0.0045, 0.5736], ["Sn", 0.6805, 0.4726, 0.6195], ["O", 0.8783, 0.3708, 0.9916], ["O", 0.5605, 0.3827, 0.7072], ["O", 0.8694, 0.3705, 0.4248], ["O", 0.4574, 0.0608, 0.654], ["O", 0.1615, 0.4835, 0.839], ["O", 0.7265, 0.9123, 0.9974], ["O", 0.7715, 0.4894, 0.9449], ["Sc", 0.4409, 0.3121, 0.7455], ["O", 0.1867, 0.0676, 0.967], ["O", 0.0425, 0.933, 0.7538], ["O", 0.7365, 0.9493, 0.7481], ["Sc", 0.5771, 0.2092, 0.6591], ["Sc", 0.3463, 0.9592, 0.616], ["O", 0.1338, 0.5271, 0.6061], ["Sn", 0.9636, 0.5124, 0.7587], ["O", 0.1756, 0.7487, 0.4591], ["Sc", 0.8415, 0.2217, 0.5851], ["O", 0.0251, 0.5522, 0.4501], ["O", 0.8583, 0.8674, 0.824], ["O", 0.5847, 0.2949, 0.9444], ["Sc", 0.4556, 0.8435, 0.78], ["O", 0.7419, 0.3168, 0.6511], ["Sc", 0.3884, 0.0277, 0.7107], ["O", 0.1271, 0.6122, 0.9828], ["O", 0.123, 0.1271, 0.423], ["O", 0.8269, 0.8835, 0.591], ["O", 0.7911, 0.2361, 0.737], ["O", 0.6318, 0.6298, 0.4279], ["O", 0.6137, 0.782, 0.8147], ["O", 0.3494, 0.6916, 0.8038], ["Sc", 0.2948, 0.41, 0.6174], ["O", 0.6237, 0.0091, 0.8882], ["O", 0.5524, 0.2405, 0.8628], ["O", 0.6304, 0.6011, 0.9853], ["Sc", 0.8865, 0.2438, 0.822], ["Sn", 0.695, 0.939, 0.8353], ["Sc", 0.4606, 0.9319, 0.9264], ["Sn", 0.6777, 0.1873, 0.9043], ["O", 0.683, 0.2067, 0.4458], ["O", 0.9938, 0.8673, 0.5223], ["O", 0.8263, 0.2798, 0.8807], ["O", 0.4747, 0.8576, 0.7209], ["O", 0.8399, 0.7555, 0.4532], ["O", 0.303, 0.9456, 0.7669], ["Sn", 0.8764, 0.8443, 0.7626], ["Sn", 0.2596, 0.5388, 0.7894], ["O", 0.8276, 0.5981, 0.6321], ["O", 0.3996, 0.2132, 0.9967], ["O", 0.6889, 0.1269, 0.6097], ["O", 0.832, 0.4764, 0.7156], ["O", 0.2017, 0.8632, 0.5879], ["Sn", 0.6685, 0.1144, 0.7628], ["Sc", 0.2156, 0.7046, 0.6205], ["O", 0.4713, 0.4752, 0.4621], ["O", 0.0385, 0.1769, 0.701], ["O", 0.4104, 0.8976, 0.8685], ["O", 0.6504, 0.8326, 0.6383], ["Sc", 0.0018, 0.7103, 0.4857], ["Sc", 0.8968, 0.3074, 0.6837], ["Sn", 0.0235, 0.9073, 0.5813], ["O", 0.0152, 0.9836, 0.6416], ["O", 0.2806, 0.2843, 0.4573], ["Sc", 0.9141, 0.3699, 0.928], ["O", 0.3654, 0.3858, 0.8082], ["O", 0.5208, 0.0266, 0.4617], ["O", 0.3927, 0.1035, 0.915], ["Sc", 0.5398, 0.4002, 0.8331], ["O", 0.7777, 0.6987, 0.8848], ["O", 0.3872, 0.7863, 0.6321], ["Sc", 0.2633, 0.2125, 0.9443], ["Sn", 0.0832, 0.8998, 0.6929], ["O", 0.5991, 0.5373, 0.8702], ["O", 0.1628, 0.7402, 0.6799], ["O", 0.9682, 0.081, 0.5646], ["Sc", 0.2842, 0.7725, 0.8571], ["O", 0.9494, 0.7586, 0.9564], ["O", 0.223, 0.2982, 0.6605], ["O", 0.0533, 0.1566, 0.8195], ["O", 0.3579, 0.8918, 0.9745], ["O", 0.8342, 0.415, 0.5804], ["Sc", 0.1931, 0.5658, 0.6959], ["O", 0.0104, 0.5086, 0.9075], ["O", 0.4657, 0.3032, 0.622], ["O", 0.2813, 0.6414, 0.8975], ["Sc", 0.4406, 0.0877, 0.8546], ["O", 0.6179, 0.5202, 0.7891], ["O", 0.4964, 0.2275, 0.5204], ["O", 0.2177, 0.3063, 0.8894], ["O", 0.7659, 0.1115, 0.8175]]}, "structure_after_r2scan": {"lattice_angstrom": [[10.88, 0.0, 0.0], [0.0, 10.88, 0.0], [0.0, 0.0, 32.694]], "sites_fractional": [["Si", 0.0058, 0.0372, 0.4159], ["Si", 0.2271, 0.2304, 0.4176], ["Si", 0.9706, 0.4762, 0.4176], ["Si", 0.2504, 0.7805, 0.4211], ["Si", 0.4739, 0.9763, 0.4207], ["Si", 0.7623, 0.2727, 0.4127], ["Si", 0.5226, 0.5321, 0.4214], ["Si", 0.7509, 0.7213, 0.4213], ["Si", 0.123, 0.3769, 0.3755], ["Si", 0.3745, 0.1235, 0.376], ["Si", 0.1148, 0.883, 0.3756], ["Si", 0.3693, 0.6325, 0.3795], ["Si", 0.6176, 0.3856, 0.3747], ["Si", 0.8707, 0.1338, 0.3704], ["Si", 0.6305, 0.8722, 0.38], ["Si", 0.8739, 0.6191, 0.372], ["Si", 0.003, 0.254, 0.332], ["Si", 0.2482, 0.0002, 0.3338], ["Si", 0.9997, 0.7503, 0.3336], ["Si", 0.252, 0.5028, 0.3352], ["Si", 0.4988, 0.2504, 0.3343], ["Si", 0.7467, 0.997, 0.334], ["Si", 0.501, 0.751, 0.336], ["Si", 0.7468, 0.4989, 0.3319], ["Si", 0.125, 0.125, 0.2912], ["Si", 0.375, 0.375, 0.2912], ["Si", 0.125, 0.625, 0.2912], ["Si", 0.375, 0.875, 0.2912], ["Si", 0.625, 0.125, 0.2912], ["Si", 0.875, 0.375, 0.2912], ["Si", 0.625, 0.625, 0.2912], ["Si", 0.875, 0.875, 0.2912], ["Si", 0.0, 0.0, 0.2496], ["Si", 0.25, 0.25, 0.2496], ["Si", 0.0, 0.5, 0.2496], ["Si", 0.25, 0.75, 0.2496], ["Si", 0.5, 0.0, 0.2496], ["Si", 0.75, 0.25, 0.2496], ["Si", 0.5, 0.5, 0.2496], ["Si", 0.75, 0.75, 0.2496], ["Si", 0.125, 0.375, 0.208], ["Si", 0.375, 0.125, 0.208], ["Si", 0.125, 0.875, 0.208], ["Si", 0.375, 0.625, 0.208], ["Si", 0.625, 0.375, 0.208], ["Si", 0.875, 0.125, 0.208], ["Si", 0.625, 0.875, 0.208], ["Si", 0.875, 0.625, 0.208], ["Si", 0.0, 0.25, 0.1664], ["Si", 0.25, 0.0, 0.1664], ["Si", 0.0, 0.75, 0.1664], ["Si", 0.25, 0.5, 0.1664], ["Si", 0.5, 0.25, 0.1664], ["Si", 0.75, 0.0, 0.1664], ["Si", 0.5, 0.75, 0.1664], ["Si", 0.75, 0.5, 0.1664], ["Si", 0.125, 0.125, 0.1248], ["Si", 0.375, 0.375, 0.1248], ["Si", 0.125, 0.625, 0.1248], ["Si", 0.375, 0.875, 0.1248], ["Si", 0.625, 0.125, 0.1248], ["Si", 0.875, 0.375, 0.1248], ["Si", 0.625, 0.625, 0.1248], ["Si", 0.875, 0.875, 0.1248], ["Si", 0.0031, 0.9935, 0.0818], ["Si", 0.2525, 0.2471, 0.0849], ["Si", 0.9988, 0.5009, 0.0847], ["Si", 0.2522, 0.7472, 0.0817], ["Si", 0.507, 0.9993, 0.0797], ["Si", 0.7544, 0.2475, 0.0836], ["Si", 0.4987, 0.4996, 0.0818], ["Si", 0.7535, 0.7465, 0.0827], ["Si", 0.1307, 0.3776, 0.0465], ["Si", 0.361, 0.1165, 0.0416], ["Si", 0.1199, 0.8611, 0.0392], ["Si", 0.3751, 0.6216, 0.0373], ["Si", 0.6292, 0.3734, 0.0429], ["Si", 0.8854, 0.1276, 0.0415], ["Si", 0.6303, 0.8602, 0.0374], ["Si", 0.8757, 0.6191, 0.0409], ["Si", 0.994, 0.2766, 0.0049], ["Si", 0.2545, 0.9773, 0.0005], ["Si", 0.0171, 0.7146, 0.9979], ["Si", 0.2269, 0.5097, 0.0011], ["Si", 0.5466, 0.2459, 0.9934], ["Si", 0.7491, 0.0579, 0.992], ["Si", 0.5268, 0.7166, 0.9966], ["Si", 0.7597, 0.4859, 0.0002], ["O", 0.6073, 0.1091, 0.9987], ["O", 0.033, 0.4342, 0.7059], ["O", 0.2435, 0.1319, 0.601], ["Sc", 0.7098, 0.6457, 0.8258], ["Sn", 0.6247, 0.13, 0.4985], ["O", 0.2654, 0.4321, 0.959], ["O", 0.9009, 0.817, 0.7001], ["O", 0.855, 0.4084, 0.7961], ["O", 0.1354, 0.8827, 0.8419], ["O", 0.0461, 0.2698, 0.9576], ["O", 0.7792, 0.1887, 0.5266], ["Sc", 0.3781, 0.3686, 0.4996], ["O", 0.9265, 0.014, 0.4559], ["O", 0.9967, 0.7479, 0.6176], ["Sn", 0.8218, 0.782, 0.6433], ["Sn", 0.1558, 0.2969, 0.7227], ["Sn", 0.1964, 0.296, 0.8302], ["O", 0.3656, 0.8751, 0.4284], ["Sn", 0.1117, 0.1522, 0.6435], ["O", 0.0283, 0.6189, 0.5414], ["O", 0.5866, 0.2893, 0.7855], ["O", 0.2201, 0.0078, 0.6784], ["O", 0.5366, 0.0199, 0.8034], ["O", 0.323, 0.5647, 0.6503], ["Sn", 0.9641, 0.5599, 0.5922], ["Sn", 0.6512, 0.6148, 0.9237], ["Sc", 0.4027, 0.2013, 0.5746], ["O", 0.2846, 0.1361, 0.827], ["O", 0.8489, 0.6668, 0.7786], ["O", 0.9687, 0.2587, 0.6297], ["Sn", 0.1901, 0.495, 0.9046], ["Sn", 0.648, 0.9677, 0.5894], ["O", 0.1027, 0.6179, 0.7574], ["O", 0.1141, 0.3641, 0.7794], ["Sn", 0.5089, 0.7289, 0.6742], ["Sn", 0.9664, 0.7183, 0.8954], ["O", 0.5265, 0.147, 0.7237], ["Sn", 0.6838, 0.4093, 0.7468], ["O", 0.6866, 0.9726, 0.5279], ["O", 0.3177, 0.3676, 0.5587], ["O", 0.7857, 0.1065, 0.9466], ["Sc", 0.876, 0.0155, 0.5136], ["O", 0.2897, 0.4587, 0.7319], ["O", 0.292, 0.1902, 0.7406], ["Sn", 0.1562, 0.0109, 0.8017], ["O", 0.5331, 0.7528, 0.9454], ["O", 0.4729, 0.0163, 0.5763], ["Sn", 0.6787, 0.4742, 0.6094], ["O", 0.8755, 0.3704, 0.9943], ["O", 0.5453, 0.3853, 0.7075], ["O", 0.868, 0.3695, 0.4278], ["O", 0.452, 0.0638, 0.6572], ["O", 0.1659, 0.4905, 0.8414], ["O", 0.7241, 0.912, 1.0], ["O", 0.7675, 0.488, 0.9475], ["Sc", 0.4292, 0.313, 0.7467], ["O", 0.1869, 0.0731, 0.9699], ["O", 0.0388, 0.9344, 0.7547], ["O", 0.7279, 0.949, 0.7568], ["Sc", 0.5731, 0.2136, 0.6598], ["Sc", 0.3413, 0.9697, 0.6179], ["O", 0.1194, 0.5322, 0.624], ["Sn", 0.949, 0.518, 0.7574], ["O", 0.1743, 0.749, 0.461], ["Sc", 0.8411, 0.2234, 0.5841], ["O", 0.0173, 0.5455, 0.4565], ["O", 0.8496, 0.8636, 0.8262], ["O", 0.581, 0.2904, 0.9476], ["Sc", 0.4453, 0.841, 0.7813], ["O", 0.7306, 0.333, 0.649], ["Sc", 0.3804, 0.0282, 0.7127], ["O", 0.1237, 0.6105, 0.9856], ["O", 0.1216, 0.1275, 0.4265], ["O", 0.8194, 0.8869, 0.5931], ["O", 0.7735, 0.2402, 0.7324], ["O", 0.6346, 0.6289, 0.4309], ["O", 0.6003, 0.7851, 0.8182], ["O", 0.3362, 0.6904, 0.8036], ["Sc", 0.3019, 0.4095, 0.6196], ["O", 0.6187, 0.0097, 0.8869], ["O", 0.546, 0.2442, 0.8647], ["O", 0.6273, 0.6, 0.9876], ["Sc", 0.8833, 0.2477, 0.825], ["Sn", 0.6886, 0.9446, 0.8322], ["Sc", 0.4537, 0.9273, 0.9263], ["Sn", 0.6703, 0.1862, 0.9058], ["O", 0.6849, 0.2044, 0.447], ["O", 0.9831, 0.8676, 0.5249], ["O", 0.8196, 0.2796, 0.8834], ["O", 0.4668, 0.8566, 0.7225], ["O", 0.8397, 0.7504, 0.4585], ["O", 0.2978, 0.9483, 0.7697], ["Sn", 0.8753, 0.8454, 0.7643], ["Sn", 0.2454, 0.5384, 0.7869], ["O", 0.8136, 0.6028, 0.6309], ["O", 0.3978, 0.2142, 0.9997], ["O", 0.6921, 0.1288, 0.6135], ["O", 0.8152, 0.4883, 0.7154], ["O", 0.1933, 0.8727, 0.5916], ["Sn", 0.6609, 0.1214, 0.7631], ["Sc", 0.2169, 0.7127, 0.6212], ["O", 0.4701, 0.4802, 0.4636], ["O", 0.0294, 0.1791, 0.7028], ["O", 0.3964, 0.8983, 0.869], ["O", 0.6425, 0.8422, 0.6409], ["Sc", 0.0089, 0.7067, 0.4886], ["Sc", 0.8837, 0.3129, 0.6829], ["Sn", 0.0143, 0.9101, 0.5829], ["O", 0.008, 0.9891, 0.6434], ["O", 0.2779, 0.2846, 0.4595], ["Sc", 0.9102, 0.3705, 0.9301], ["O", 0.3622, 0.3898, 0.8076], ["O", 0.5141, 0.0272, 0.4642], ["O", 0.3933, 0.1027, 0.9172], ["Sc", 0.5347, 0.4037, 0.8339], ["O", 0.7745, 0.6926, 0.8871], ["O", 0.381, 0.7971, 0.6349], ["Sc", 0.2646, 0.2136, 0.9452], ["Sn", 0.0766, 0.8982, 0.6926], ["O", 0.59, 0.5379, 0.8728], ["O", 0.1617, 0.7401, 0.6816], ["O", 0.9622, 0.0832, 0.5658], ["Sc", 0.2695, 0.7723, 0.8569], ["O", 0.9511, 0.7585, 0.9561], ["O", 0.2155, 0.3064, 0.6636], ["O", 0.0501, 0.163, 0.8212], ["O", 0.358, 0.8959, 0.9765], ["O", 0.8448, 0.422, 0.5789], ["Sc", 0.1775, 0.5563, 0.6887], ["O", 0.0087, 0.5082, 0.9099], ["O", 0.4596, 0.3008, 0.6223], ["O", 0.2665, 0.6548, 0.9021], ["Sc", 0.437, 0.0872, 0.8559], ["O", 0.6179, 0.5225, 0.7914], ["O", 0.4936, 0.2369, 0.5208], ["O", 0.2176, 0.3109, 0.8912], ["O", 0.7622, 0.1179, 0.8171]]}, "definitions": "The barrier for holes is the channel's valence edge less the insulator's, and that for electrons is the insulator's conduction edge less the channel's. By our own rule, the glass's valence edge passes over one filled level for every 20 anions, which in oxides usually puts it 0.2 to 0.7 eV under the highest, and with nitrogen can put it further. Its conduction edge passes over up to as many empty levels that are spread over fewer than ten atoms.", "notes_on_the_results": {"why_null": "Most of this design's stacks have no gap, so charge can cross their interfaces and pin the line-up. The mean barriers are left null, as are those of each stack with no gap."}, "run_times": ["r²SCAN and HSE06 on the channel's crystal in our DFT code (8 atoms): 26 s on 16 vCPUs (Intel Xeon).", "melt, quench and vibrations of the glass with PET-MAD, 6 runs (110 atoms): 2,367 to 4,949 s each on 4 vCPUs (AMD EPYC).", "r²SCAN relaxation of the glass in our DFT code, 6 runs (110 atoms): 185 to 1,303 s each on 16 vCPUs (AMD EPYC, Intel Xeon).", "levels of the glass in our DFT code, once with HSE06 and twice with dielectric-dependent PBE0, 6 runs (110 atoms): 324 to 819 s each on 16 vCPUs (AMD EPYC, Intel Xeon).", "melt and quench of the insulator on the channel with PET-MAD, 10 runs (225 atoms): 967 to 1,393 s each on 16 vCPUs (AMD EPYC).", "r²SCAN relaxation of the stack in our DFT code, 10 runs (225 atoms): 146 to 430 s each on 16 vCPUs (AMD EPYC, Intel Xeon)."]}